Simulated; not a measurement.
{"formula": "K2PuO2Cl4", "space_group": "C2/m", "property": "magnetic ordering temperature, exchange couplings and magnons", "method": {"name": "r²SCAN+U (U = 1 eV on Pu) fit to collinear orders' energies, with a classical Monte Carlo", "program": "The DFT code and UppASD 6.0.2", "known_error": "Our tests had too few crystals with such spins to give its error."}, "notes": ["These values belong to the calculated collinear order, which may well not be the real one, and another order would have others.", "The couplings are from the energies of collinear orders, with the relaxed crystal held. 18 runs were made, in cells of up to 36 atoms. The k-meshes have 12 to 24 points.", "The Curie–Weiss temperature is much rougher than an ordering temperature, and can have the wrong sign where couplings compete.", "With the same couplings, quantum spins S would have mean-field and Curie–Weiss temperatures (S + 1)/S times as large as these classical ones.", "With a U the couplings and magnons may still be too strong. Classical spins order too low, which can hide that in the temperature.", "The remaining notes are on the crystal's structure and ground state.", "r²SCAN+U can choose the wrong magnetic order, or give one to a crystal that really has none."], "caution": "The crystal's structure or ground state is in some doubt; see the notes after the results.", "values": {"curie_temperature_K": null}, "structure": {"cell": {"a": 11.381, "b": 7.507, "c": 5.347, "beta": 88.47}, "sites": [["K", "4i", 0.3459, 0, 0.2728], ["Pu", "2a", 0, 0, 0], ["O", "4i", 0.1117, 0, 0.7736], ["Cl", "8j", 0.1165, 0.2603, 0.2325]], "relaxed_in": "r²SCAN+U (U = 1 eV on Pu)", "starting_structure": "a calculated one, made by putting other elements into a structure from the Materials Project or the Crystallography Open Database and relaxing it with the learned potential PET-OMat"}, "ground_state": {"method": "r²SCAN+U", "program": "dft", "energy_above_hull_meV_per_atom": 0, "magnetic_order": "ferromagnetic", "kind_of_order_is_decided_in_this_method": false}, "notes_on_the_results": {"notes": ["Because of the f moments of Pu, none of the figures below is given as a value.", "They are fitted to E = −Σ J e·e over pairs of unit vectors, so a positive J favours parallel spins. There are 6 couplings, out to 9.2 Å, which take in those of longer bonds. Of the couplings, 1 is too small to tell from none, and taken as none. The fit misses the energies by 0.00 meV per spin, where those energies span 0.18 meV per spin. The spins are Pu 2.0 μB, by the orders' net moments. Spin–orbit coupling is left out, and the functional describes the f moments of Pu badly, so what follows may be far from the truth.", "The chief couplings in meV, each with the first atom's number of such neighbours: Pu–Pu +0.06 (2 at 5.35 Å), +0.01 (4 at 6.82 Å), +0.01 (2 at 7.51 Å), 0.00 (4 at 8.76 Å), 0.00 (4 at 9.22 Å).", "All of one atom's couplings add up to: Pu +0.20 meV.", "In the model this order is stable against every small turn, so no spiral, canting or other order lies lower.", "In a classical Monte Carlo (UppASD) it orders at 0.51 K, against 0.76 K in mean field. The Curie–Weiss temperature is +0.76 K for these classical spins.", "Magnons, by UppASD's linear spin-wave theory without anisotropy: their band is 0.37 meV wide, and the stiffness D of ħω = Dq² is 1.1 meV Å², the geometric mean of three principal values that run from 0.80 to 1.9. That is an exchange stiffness A of 0.00 pJ/m.", "The remaining notes are on the crystal's structure and ground state.", "The ground state's moments on plutonium are the spins alone, without the orbital moments that spin–orbit coupling brings. The real moments on plutonium, and their order, may be quite different, or they may vanish.", "The magnetic order is undecided, since the lowest states are too close to rank with confidence."]}, "run_times": {"this_property": ["r²SCAN+U single point, 6 runs (18 atoms, 24 k-points, spin-polarised): 45 s to 2.2 min each on 4 vCPUs (Intel Xeon), summing to 9.2 min.", "r²SCAN+U single point, 12 runs (spin-polarised): from 21 s (18 atoms, 24 k-points) to 78 s (36 atoms, 12 k-points) on 16 vCPUs, summing to 9.4 min.", "UppASD, classical Heisenberg Monte Carlo temperature scan with the model's ground state and spin waves (1 spin and 8 couplings per cell, supercells of some thousands of spins): 17 s on 16 vCPUs (Intel Xeon).", "Together these used 3.2 vCPU-hours."]}}